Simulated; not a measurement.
{"formula": "Sr4Zn3Al", "space_group": "Pmm2", "property": "surface energy and work function", "of": {"face": "(0 0 1)", "terminations": ["Sr, with Al at 1.08 Å beneath it as cut", "Sr, with Zn at 1.07 Å, Zn at 2.14 Å, Sr at 3.23 Å and Sr at 5.51 Å beneath it as cut"]}, "method": {"name": "r²SCAN on a slab", "program": "dft", "known_error": "In our r²SCAN tests on four faces of Fe and Ni, work functions were 0.25 to 1.0 eV too low, and Fe's mean surface energy matched measurement; other magnets' are untested."}, "notes": ["The slab was started in the crystal's magnetic order, and no other was tried at the face.", "The surface stress is rough: in our test on one face of a metal, it went from 0.8 to 1.9 N/m with the mesh and the thickness.", "The cut breaks 17.5 Sr–Sr (4.14 Å), 4.4 Sr–Al (3.45 Å) and 4.4 Sr–Zn (3.44 Å) bonds per nm², for the two new faces together.", "The slab's two sides differ, so its energy and stress are their means, and any pair of numbers is in the order of the terminations.", "The slab is bare and stoichiometric. A learned potential (PET-OMat) chose its cut and starting positions, from which r²SCAN relaxed it, with its middle held. A reconstruction may have been missed, and no other thickness was tried."], "caution": "Some of these results are doubtful; see the notes after them.", "values": {"mean_surface_energy_J_per_m2": 0.4, "work_function_eV": [2.08, 2.17], "mean_tensile_surface_stress_averaged_over_directions_N_per_m": 0.6, "outer_atoms_move_out_from_slab_middle_A": [{"Sr": -0.06}, {"Sr": -0.03}]}, "structure": {"cell": {"a": 4.597, "b": 4.982, "c": 11.131}, "sites": [["Sr", "1a", 0, 0, 0], ["Sr", "1b", 0, 0.5, 0.4968], ["Sr", "1c", 0.5, 0, 0.2919], ["Sr", "1d", 0.5, 0.5, 0.7867], ["Zn", "1a", 0, 0, 0.6906], ["Zn", "1b", 0, 0.5, 0.1927], ["Zn", "1c", 0.5, 0, 0.5946], ["Al", "1d", 0.5, 0.5, 0.0966]], "relaxed_in": "r²SCAN", "starting_structure": "a calculated one from the Alexandria database", "slab": {"atoms": 8, "thickness_A": 11.1, "surface_cell": {"a": 4.6, "b": 4.98, "gamma": 90.0}}}, "ground_state": {"method": "r²SCAN", "program": "dft", "energy_above_hull_meV_per_atom": 19, "magnetic_order": "ferromagnetic", "kind_of_order_is_decided_in_this_method": false}, "notes_on_the_results": {"notes": ["The atoms of so soft a crystal can stay where the learned potential left them, with forces under the limit, so the outer atoms' moves are unsure.", "Another cut of this face gives 0.39 J/m², as the mean of its two sides.", "The remaining notes are on the crystal's structure and ground state.", "DFT often gives a metal weak moments that the real one lacks, so this one's may not be real."]}, "run_times": {"this_property": ["The learned potential PET-OMat, first guess at the structure, which DFT may not use (8 atoms): 14 s on 4 vCPUs (AMD EPYC).", "The learned potential PET-OMat, screening and relaxations of candidate slabs, 3 runs (at most 96 atoms): from 25 s (1 face) to 93 s (12 faces) on 16 vCPUs, summing to 2.4 min.", "r²SCAN relaxation in a fixed cell, 2 runs (8 atoms, 64 k-points, spin-polarised, cell with vacuum): 1.9 min (5 steps) and 3.2 min (4 steps) on 4 vCPUs (Intel Xeon).", "r²SCAN single point, 3 runs (8 atoms, spin-polarised): from 56 s (132 k-points, cell with vacuum) to 6.0 min (792 k-points) on 4 vCPUs, summing to 8.8 min.", "r²SCAN relaxation in a fixed cell, 2 runs (24 atoms, 32 k-points, spin-polarised, cell with vacuum, 4 steps): 3.7 to 5.9 min each on 16 vCPUs (AMD EPYC).", "r²SCAN single point, 4 runs (spin-polarised): from 32 s (8 atoms, 825 k-points) to 14 min (24 atoms, 60 k-points, cell with vacuum) on 16 vCPUs, summing to 23 min.", "Together these used 10 vCPU-hours.", "These runs were for 4 cuts of its faces together."]}}